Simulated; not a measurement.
{"material": "amorphous Al₀.₈Sm₀.₂O₁.₅ on GaN", "family": "amorphous insulators on GaN and silicon carbide", "design": {"channel": "GaN", "host": "Al", "guest": "Sm", "share": 0.2, "nitrogen": 0}, "what": "one cell of amorphous Al₀.₈Sm₀.₂O₁.₅", "formula": "Al37Sm9O69", "method": "Quenched from the melt with the learned potential PET-MAD, which also gave the vibrations, and relaxed with its cell in r²SCAN (our DFT code). The gap with vibrations is from one snapshot, so its difference from the gap at rest is noisy. A gap is at Γ. It passes over one filled level for every 20 anions, and up to as many empty ones that are spread over fewer than ten atoms. Our DFT code is version 0.2.0, and VASP is version 6.6.1, in our patched build r10. PET-MAD gives forces in two ways, as the gradient of its energy and by a quicker direct prediction, which needn't agree with it. This cell was quenched with the gradient, and the glasses in the method's own check against measurements with the direct forces. The optical permittivity is from r²SCAN in VASP.", "check_against_measurements": {"summary": "Barriers for holes were compared with 18 photoemission values from three groups, mostly of simple oxides on GaN. A change of insulator within one group's values was 0.63 eV off, against 1.03 eV for predicting no change, but among the metal oxides alone it was hardly better than predicting no change. Barriers for electrons failed the same check (1.6 eV off, no better than no change), and oxynitrides, the interface's own dipole and the other properties are unchecked.", "properties": {"barrier for holes": {"bar": "missed, with an error in a change of 0.63 eV, where 0.5 was allowed and predicting no change gives 1.03", "least_change_taken_as_resolved": "0.65 eV"}}, "failed": {"barrier for electrons": "an error in a change of 1.63 eV, against a bar of 0.50 and 1.60 for predicting no change"}}, "known_limit": "Against 12 measured cases on GaN and SiC, ten of this method's conduction edges were within about 0.8 eV, as often high as low. MgO's was about 3 eV too low, and that of an oxide of Al and Ti 1.5 eV too high. So a change in the barrier for electrons between insulators was no better than predicting none. Where our DFT code holds a lanthanide's 4f shell in the core, it uses pslibrary's PAW files with an added f projector. That projector was set by agreement with VASP, so a repeat in VASP isn't wholly independent.", "caveats": ["The learned potential treated Sm as Y. DFT has Sm with its 4f shell in the core, so the edges leave out any 4f levels.", "By our own rule, a cell is partly crystallised if its cations' strongest Bragg peak is over half a perfect crystal's. Glassy ones have 0.15 to 0.4 of it, and some lie between.", "The hybrid's gaps of these glasses can miss those of real films by about 2 eV either way. Silica's is 9.9 eV against a measured 8.9 (Afanas'ev and Stesmans, 2000), and MgO's barriers on GaN are 2.3 eV for holes and 0.1 for electrons, against a measured 1.2 and 2.8 (Supardan and colleagues, 2019)."], "quench_ps": 13.8, "partly_crystallised": false, "density_g_cm3": 4.044, "optical_permittivity_zz": 2.969, "gap_ev": {"r2scan": 4.429, "hse06": 5.486, "dielectric_dependent_pbe0": 7.081, "dielectric_dependent_pbe0_with_vibrations": 6.685}, "cations": {"Al": {"anions_around": 4.297, "median_bond_angstrom": 1.787}, "Sm": {"anions_around": 6.889, "median_bond_angstrom": 2.37}}, "largest_force_left_ev_angstrom": 0.047, "structure_from_learned_potential": {"lattice_angstrom": [[11.189, 0.0, 0.0], [0.0, 11.189, 0.0], [0.0, 0.0, 11.189]], "sites_fractional": [["Sm", 0.9151, 0.187, 0.2398], ["Al", 0.2914, 0.5888, 0.1686], ["Al", 0.1574, 0.2175, 0.0296], ["Al", 0.2898, 0.8531, 0.2428], ["Al", 0.5696, 0.9709, 0.9959], ["O", 0.3892, 0.9719, 0.2582], ["O", 0.7504, 0.0816, 0.2929], ["O", 0.6263, 0.8641, 0.8935], ["Al", 0.9238, 0.8056, 0.5565], ["Sm", 0.0015, 0.5746, 0.1021], ["O", 0.2764, 0.8253, 0.5739], ["O", 0.5922, 0.1282, 0.991], ["Al", 0.7447, 0.8736, 0.7827], ["O", 0.8102, 0.7076, 0.5105], ["O", 0.2223, 0.3511, 0.0597], ["O", 0.1755, 0.0415, 0.5242], ["O", 0.3425, 0.4587, 0.2531], ["O", 0.5924, 0.6044, 0.9108], ["O", 0.2043, 0.8843, 0.1188], ["Al", 0.4621, 0.3631, 0.2393], ["O", 0.2311, 0.4722, 0.8556], ["Al", 0.0449, 0.8831, 0.1265], ["Al", 0.5404, 0.5546, 0.0486], ["Al", 0.4321, 0.8825, 0.5656], ["O", 0.6299, 0.9348, 0.1398], ["O", 0.6012, 0.6262, 0.1737], ["Sm", 0.8585, 0.3431, 0.6416], ["O", 0.7466, 0.5317, 0.3465], ["O", 0.3865, 0.5313, 0.0291], ["Al", 0.7056, 0.4855, 0.2015], ["O", 0.21, 0.5631, 0.552], ["Al", 0.5334, 0.7211, 0.8087], ["Al", 0.0798, 0.7031, 0.3411], ["O", 0.2355, 0.965, 0.8368], ["O", 0.6872, 0.313, 0.5581], ["O", 0.0591, 0.9519, 0.9821], ["O", 0.4205, 0.6511, 0.6763], ["Al", 0.2631, 0.6795, 0.6462], ["O", 0.2982, 0.1692, 0.698], ["Al", 0.4263, 0.2544, 0.7272], ["O", 0.9428, 0.6842, 0.9446], ["Al", 0.2466, 0.9747, 0.9997], ["O", 0.7395, 0.9963, 0.6847], ["Al", 0.1305, 0.2844, 0.3388], ["Al", 0.7664, 0.9414, 0.2227], ["O", 0.4312, 0.5185, 0.4556], ["O", 0.5774, 0.4106, 0.13], ["O", 0.4457, 0.309, 0.5826], ["O", 0.4691, 0.0302, 0.5201], ["Al", 0.9231, 0.0512, 0.0059], ["Al", 0.3439, 0.114, 0.2039], ["O", 0.471, 0.875, 0.7183], ["O", 0.0648, 0.379, 0.6884], ["O", 0.1922, 0.598, 0.3051], ["O", 0.872, 0.2154, 0.8061], ["O", 0.2533, 0.1906, 0.3064], ["Al", 0.8988, 0.443, 0.3416], ["Sm", 0.6458, 0.1247, 0.5758], ["O", 0.8905, 0.8125, 0.7085], ["O", 0.8255, 0.5261, 0.7113], ["O", 0.4546, 0.2177, 0.1786], ["O", 0.8593, 0.9766, 0.8753], ["O", 0.0246, 0.3693, 0.2564], ["O", 0.4109, 0.951, 0.9767], ["O", 0.3842, 0.7341, 0.8882], ["Sm", 0.3271, 0.1636, 0.4956], ["O", 0.8758, 0.1483, 0.5846], ["O", 0.9771, 0.9375, 0.4909], ["Al", 0.8123, 0.672, 0.3571], ["Al", 0.1013, 0.4464, 0.5546], ["Al", 0.1741, 0.1016, 0.7649], ["O", 0.4385, 0.3193, 0.8767], ["O", 0.5033, 0.7746, 0.4687], ["O", 0.8202, 0.1768, 0.0472], ["O", 0.2012, 0.3681, 0.4518], ["O", 0.0306, 0.1543, 0.0852], ["O", 0.9574, 0.4272, 0.4883], ["Al", 0.5597, 0.3967, 0.5029], ["Al", 0.8481, 0.2917, 0.9391], ["Al", 0.0977, 0.3776, 0.8392], ["Al", 0.4941, 0.6316, 0.5389], ["O", 0.3716, 0.7235, 0.2104], ["O", 0.9059, 0.9658, 0.1486], ["O", 0.0185, 0.7518, 0.197], ["Sm", 0.7878, 0.5646, 0.898], ["O", 0.188, 0.6275, 0.0478], ["O", 0.1418, 0.2213, 0.8704], ["O", 0.9509, 0.5987, 0.321], ["O", 0.8105, 0.5274, 0.0913], ["O", 0.5654, 0.1819, 0.749], ["O", 0.5497, 0.3261, 0.3604], ["O", 0.0568, 0.738, 0.502], ["Al", 0.2615, 0.6283, 0.9059], ["Al", 0.8766, 0.0746, 0.7352], ["Al", 0.3286, 0.3996, 0.9594], ["Al", 0.3752, 0.8853, 0.837], ["O", 0.037, 0.0477, 0.7092], ["O", 0.2656, 0.1117, 0.0662], ["O", 0.9669, 0.4038, 0.932], ["O", 0.7919, 0.3418, 0.2486], ["O", 0.0279, 0.1794, 0.3986], ["O", 0.1757, 0.8425, 0.346], ["O", 0.754, 0.8038, 0.2967], ["Al", 0.2838, 0.5049, 0.4046], ["Al", 0.5904, 0.2474, 0.89], ["O", 0.621, 0.5442, 0.5637], ["O", 0.1808, 0.6987, 0.7815], ["Al", 0.1458, 0.8861, 0.4931], ["Sm", 0.5489, 0.7892, 0.2637], ["Al", 0.0136, 0.0859, 0.5291], ["Al", 0.7403, 0.6232, 0.6266], ["Sm", 0.6485, 0.202, 0.1726], ["Sm", 0.0285, 0.8184, 0.8385], ["O", 0.7052, 0.3548, 0.9123], ["O", 0.6759, 0.7274, 0.7278]]}, "structure_after_r2scan": {"lattice_angstrom": [[11.17, -0.304, 0.27], [-0.304, 11.051, 0.032], [0.27, 0.032, 11.511]], "sites_fractional": [["Sm", 0.9123, 0.1768, 0.2367], ["Al", 0.3027, 0.5841, 0.1488], ["Al", 0.1582, 0.2154, 0.0193], ["Al", 0.2776, 0.8477, 0.2176], ["Al", 0.5574, 0.9632, 0.0064], ["O", 0.3691, 0.9763, 0.2369], ["O", 0.7487, 0.0583, 0.2956], ["O", 0.6229, 0.8634, 0.9026], ["Al", 0.9192, 0.8052, 0.5617], ["Sm", 0.0247, 0.5521, 0.1318], ["O", 0.27, 0.8413, 0.5697], ["O", 0.5807, 0.1216, 0.9886], ["Al", 0.7476, 0.8734, 0.7879], ["O", 0.801, 0.7077, 0.5171], ["O", 0.2219, 0.3522, 0.0554], ["O", 0.1728, 0.0552, 0.5116], ["O", 0.3433, 0.4624, 0.2479], ["O", 0.624, 0.6059, 0.9406], ["O", 0.1869, 0.8581, 0.0994], ["Al", 0.4584, 0.3629, 0.2447], ["O", 0.2472, 0.4686, 0.8494], ["Al", 0.0188, 0.8384, 0.0889], ["Al", 0.5602, 0.5369, 0.0666], ["Al", 0.4273, 0.9025, 0.5664], ["O", 0.6216, 0.932, 0.142], ["O", 0.6082, 0.6063, 0.1921], ["Sm", 0.8533, 0.3449, 0.6631], ["O", 0.7412, 0.5183, 0.3604], ["O", 0.4097, 0.5198, 0.0341], ["Al", 0.7133, 0.4725, 0.2151], ["O", 0.1958, 0.5769, 0.5271], ["Al", 0.5585, 0.7176, 0.8588], ["Al", 0.0771, 0.7039, 0.3446], ["O", 0.2424, 0.9617, 0.8355], ["O", 0.6981, 0.307, 0.5439], ["O", 0.062, 0.9631, 0.9775], ["O", 0.3865, 0.6463, 0.6592], ["Al", 0.2455, 0.6876, 0.6284], ["O", 0.309, 0.1702, 0.6917], ["Al", 0.435, 0.2609, 0.73], ["O", 0.9678, 0.7231, 0.9791], ["Al", 0.2369, 0.9675, 0.9964], ["O", 0.7517, 0.9952, 0.6918], ["Al", 0.1283, 0.2939, 0.3355], ["Al", 0.759, 0.9218, 0.217], ["O", 0.4194, 0.6016, 0.4117], ["O", 0.5896, 0.3941, 0.1413], ["O", 0.4519, 0.3379, 0.5989], ["O", 0.4683, 0.0475, 0.5027], ["Al", 0.9203, 0.0446, 0.0028], ["Al", 0.3248, 0.1172, 0.1978], ["O", 0.4691, 0.9235, 0.708], ["O", 0.0703, 0.3917, 0.6887], ["O", 0.1825, 0.5974, 0.2825], ["O", 0.8873, 0.2083, 0.8176], ["O", 0.2417, 0.1992, 0.2977], ["Al", 0.8909, 0.4331, 0.3603], ["Sm", 0.6492, 0.1068, 0.5783], ["O", 0.8846, 0.8018, 0.7132], ["O", 0.8064, 0.534, 0.7183], ["O", 0.4475, 0.2172, 0.1874], ["O", 0.86, 0.9683, 0.8751], ["O", 0.0216, 0.3768, 0.2619], ["O", 0.403, 0.9404, 0.975], ["O", 0.3987, 0.7278, 0.8724], ["Sm", 0.3393, 0.1937, 0.4855], ["O", 0.9001, 0.1527, 0.5996], ["O", 0.9706, 0.9406, 0.493], ["Al", 0.8084, 0.6661, 0.3678], ["Al", 0.1002, 0.4463, 0.5485], ["Al", 0.1861, 0.0999, 0.7665], ["O", 0.4435, 0.3163, 0.8793], ["O", 0.5198, 0.7989, 0.4926], ["O", 0.8087, 0.1649, 0.0477], ["O", 0.2029, 0.3772, 0.4441], ["O", 0.0171, 0.1686, 0.0657], ["O", 0.9552, 0.4152, 0.497], ["Al", 0.5777, 0.3949, 0.5099], ["Al", 0.8528, 0.2836, 0.9452], ["Al", 0.1072, 0.3772, 0.8324], ["Al", 0.4825, 0.6465, 0.5411], ["O", 0.3713, 0.7271, 0.1858], ["O", 0.8935, 0.9434, 0.129], ["O", 0.0092, 0.7448, 0.2106], ["Sm", 0.8254, 0.5707, 0.9131], ["O", 0.2039, 0.6131, 0.0313], ["O", 0.1534, 0.2245, 0.864], ["O", 0.9477, 0.5924, 0.3457], ["O", 0.8239, 0.5159, 0.1044], ["O", 0.5752, 0.1942, 0.7469], ["O", 0.5121, 0.3392, 0.3813], ["O", 0.054, 0.7462, 0.5055], ["Al", 0.2613, 0.6286, 0.8827], ["Al", 0.8916, 0.0727, 0.7398], ["Al", 0.3359, 0.4022, 0.957], ["Al", 0.3859, 0.8885, 0.8307], ["O", 0.0489, 0.0339, 0.7241], ["O", 0.2559, 0.1082, 0.0621], ["O", 0.9733, 0.408, 0.9251], ["O", 0.7874, 0.3299, 0.2647], ["O", 0.0204, 0.1848, 0.3923], ["O", 0.1828, 0.8375, 0.3434], ["O", 0.7467, 0.7877, 0.2985], ["Al", 0.2798, 0.5277, 0.3863], ["Al", 0.5914, 0.2443, 0.8915], ["O", 0.6031, 0.5502, 0.5637], ["O", 0.1758, 0.6946, 0.7731], ["Al", 0.1477, 0.895, 0.4838], ["Sm", 0.5321, 0.7592, 0.2918], ["Al", 0.0162, 0.0916, 0.5149], ["Al", 0.7231, 0.6274, 0.6365], ["Sm", 0.6393, 0.1735, 0.1742], ["Sm", 0.0429, 0.8417, 0.8208], ["O", 0.7162, 0.3486, 0.9119], ["O", 0.6597, 0.7313, 0.7357]]}, "run_times": ["r²SCAN and HSE06 on the channel's crystal in our DFT code (4 atoms): 11 s on 16 vCPUs (Intel Xeon).", "melt and quench of the insulator on the channel with PET-MAD, 10 runs (302 atoms): 1,147 to 1,619 s each on 16 vCPUs (AMD EPYC, Intel Xeon).", "r²SCAN relaxation of the stack in our DFT code, 10 runs (392 atoms): 365 to 788 s each on 16 vCPUs (AMD EPYC, Intel Xeon).", "melt, quench and vibrations of the glass with PET-MAD, on its energy's gradient, 6 runs (115 atoms): 4,555 to 4,854 s each on 4 vCPUs (AMD EPYC).", "r²SCAN relaxation of the glass in our DFT code, 6 runs (115 atoms): 81 to 290 s each on 16 vCPUs (AMD EPYC, Intel Xeon).", "levels of the glass in our DFT code, once with HSE06 and twice with dielectric-dependent PBE0, 6 runs (115 atoms): 168 to 233 s each on 16 vCPUs (AMD EPYC)."]}